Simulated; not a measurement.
{"formula": "RaNbF6", "space_group": "C2/m", "property": "band gap", "method": {"name": "HSE06, without phonons or spin–orbit coupling", "program": "dft", "known_error": "In our one test on a magnet of a 4d or 5d metal HSE06's gap was about 2 eV wider than the measured one, and in 44 magnetic insulators of 3d metals it missed by 0.7 eV on average."}, "notes": ["The least direct gap is taken within one spin.", "HSE06's band edges were sought on its k-mesh, at points where the ground state's bands lie at or near their edges, and where its own levels pointed to a narrower gap. So a place that symmetry doesn't fix is usually taken from those bands, and is only rough.", "Spin–orbit coupling, which is left out, may change this gap.", "An atomic sphere holds only a third to three quarters of a 4d or 5d ion's spin.", "Coordinates of k are in the reciprocal axes of the conventional cell.", "The remaining notes are on the crystal's structure and ground state.", "Nearly all the compounds of Ra from which the hull is built are copies of like elements' compounds, so a missing competing phase is likelier than usual.", "r²SCAN can choose the wrong magnetic order, or give one to a crystal that really has none."], "caution": "The crystal's structure or ground state is in some doubt; see the notes after the results.", "values": {"band_gap_eV": 2.28, "gap_type": "indirect, but nearly direct", "valence_top_at": "near k = (0.01, 0.63, 0.5)", "conduction_bottom_at": "zone-boundary point k = (0.5, 0.5, −0.5)", "least_direct_gap_eV": 2.3, "least_direct_gap_at": "zone-boundary point k = (0.5, 0.5, −0.5)", "band_gap_with_spin_orbit_eV": null, "sizes_of_the_largest_moments_within_atomic_spheres_μB": {"Nb": 0.49}}, "structure": {"cell": {"a": 6.818, "b": 7.777, "c": 4.926, "beta": 100.96}, "sites": [["Ra", "2a", 0, 0, 0], ["Nb", "2d", 0, 0.5, 0.5], ["F", "4i", 0.2182, 0, 0.5647], ["F", "8j", 0.1023, 0.3198, 0.7721]], "relaxed_in": "r²SCAN", "starting_structure": "a guess, made by putting other elements into another crystal's structure, with its cell estimated from like compounds, by learned potentials and a fit to DFT's volumes"}, "ground_state": {"method": "r²SCAN", "program": "dft", "energy_above_hull_meV_per_atom": 0, "band_gap_eV": 0.76, "band_gap_with_spin_orbit_eV": 0.75, "magnetic_order": "ferromagnetic", "kind_of_order_is_decided_in_this_method": false}, "notes_on_the_results": {"notes": ["Both edges belong to the majority spin.", "HSE06 with spin–orbit coupling isn't set up here for magnets. The change that the coupling makes in r²SCAN would leave a gap of 2.27 eV, but what it does to this partly filled shell there needn't hold in HSE06.", "The remaining notes are on the crystal's structure and ground state.", "The magnetic order is undecided, since the lowest states are too close to rank with confidence.", "The gap depends on the order: in r²SCAN and on the same k-points, another state, with opposed spins and no net moment, has a gap that is 0.07 eV wider."]}, "run_times": {"this_property": ["HSE06 single point with band energies (8 atoms, 54 k-points, bands at 6 k-points, spin-polarised): 34 s on 16 vCPUs (Intel Xeon)."]}}